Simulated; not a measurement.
{"formula": "Pd3AuAl4", "space_group": "R3", "property": "relaxed structure and formation energy", "method": {"name": "r²SCAN", "program": "dft", "known_error": "On alloys and other crystals with few anions or none in our tests, it missed measured formation enthalpies by 0.05 eV per atom and volumes by 1.5% on average. Its competing phases and elements may have used any of our builds. Put on one zero, their energies agreed within 0.13 meV per atom in nine of ten, but about one magnetic run in fifty ended in another state."}, "notes": ["A learned potential took the relaxation's first steps, and DFT finished it. No distortion of lower symmetry was looked for, except any that an order of spins or orbitals brings, so the crystal may be unstable against one.", "The values with spin–orbit coupling rest on a further run, with no atom moved. All the others leave it out.", "The hull is built from a list of measured and predicted phases of these elements, in the same method. Most of those were relaxed by a learned potential and then loosely by DFT, which in a few left the potential's cell as it was.", "In our tests the cohesive energies of 22 transition metals missed by 0.4 eV per atom on average, and a compound carries its elements' errors in proportion.", "The states at the Fermi level are averaged over about 0.1 eV.", "A label such as Al1 counts that element's sites, in the structure's order.", "The formation energy is relative to fcc Pd (ferromagnetic in r²SCAN, unlike the real metal; the moments lower that metal by about 10 meV per Pd atom), fcc Au and fcc Al.", "Our list of phases has no other structure of this formula, so none was compared."], "values": {"formation_energy_eV_per_atom": -0.802, "energy_above_hull_meV_per_atom": 0, "cohesive_energy_eV_per_atom": 4.56, "band_gap_eV": 0.0, "states_at_fermi_level_per_eV_per_atom": 0.19, "unenhanced_sommerfeld_coefficient_mJ_per_K2_per_mol_of_atoms": 0.44, "density_g_per_cm3": 8.76, "volume_Å3_per_atom": 14.79, "magnetic_order": "none", "formation_energy_with_spin_orbit_eV_per_atom": -0.808, "band_gap_with_spin_orbit_eV": 0.0, "states_at_fermi_level_with_spin_orbit_per_eV_per_atom": 0.19, "dimensions_of_bonding": 3, "is_polar": true, "nearest_neighbours_Å": {"Pd–Al": 2.57, "Au–Al": 2.63}, "neighbours": {"Pd": "7 Al at 2.57 to 2.66 Å, 2 Au at 3.01 and 3.02 Å and 4 Pd (2 at 3.02 and 2 at 3.05 Å)", "Au": "7 Al (3 at 2.63, 1 at 2.65 and 3 at 2.68 Å) and 6 Pd (3 at 3.01 and 3 at 3.02 Å)", "Al1": "6 Pd (3 at 2.59 and 3 at 2.66 Å), 1 Au at 2.65 Å and 6 Al (3 at 2.97 and 3 at 3.11 Å)", "Al2": "5 Pd at 2.57 to 2.66 Å, 2 Au at 2.63 and 2.68 Å and 6 Al (1 at 2.97, 4 at 3.03 and 1 at 3.11 Å)"}, "lowest_mixture_of_other_formulas": [{"formula": "PdAl", "space_group": "P2_13", "share_of_atoms": 0.75, "formation_energy_eV_per_atom": -0.926, "structure_is_from": "the Materials Project"}, {"formula": "Au7Al4", "space_group": "P2_1/m", "share_of_atoms": 0.138, "formation_energy_eV_per_atom": -0.349, "structure_is_from": "our own calculations"}, {"formula": "AuAl2", "space_group": "Fm-3m", "share_of_atoms": 0.113, "formation_energy_eV_per_atom": -0.483, "structure_is_from": "the Materials Project"}], "energy_above_that_mixture_meV_per_atom": -5}, "structure": {"cell": {"a": 6.941, "c": 8.51}, "sites": [["Pd", "9b", 0.0337, 0.7645, 0], ["Au", "3a", 0, 0, 0.5344], ["Al", "3a", 0, 0, 0.2231], ["Al", "9b", 0.0996, 0.3996, 0.4402]], "relaxed_in": "r²SCAN", "before_relaxation": {"source": "a guess, made by putting other elements into another crystal's structure, and relaxing or resizing it with learned potentials", "space_group": "R3", "cell": {"a": 6.944, "c": 8.508}, "sites": [["Pd", "9b", 0.0327, 0.7649, 0], ["Au", "3a", 0, 0, 0.5318], ["Al", "3a", 0, 0, 0.223], ["Al", "9b", 0.1003, 0.4002, 0.4395]]}}, "notes_on_the_results": {"notes": ["The relaxed crystal is itself among the listed phases, one built by analogy with a form of Pd₃PtAl₄.", "No lower state came from starting with parallel spins."]}, "run_times": {"relaxation_and_ground_state": ["The learned potential PET-MAD, first guess at the structure, which DFT may not use (8 atoms): 14 s on 4 vCPUs (AMD EPYC).", "r²SCAN single point, 5 runs (8 atoms): from 11 s (250 k-points, light settings) to 24 s (686 k-points) on 4 vCPUs (AMD EPYC), summing to 77 s.", "r²SCAN relaxation (8 atoms, 324 k-points, 4 steps): 8 s on 16 vCPUs (AMD EPYC).", "r²SCAN single point with band energies (8 atoms, 432 k-points, bands at 342 k-points): 12 s on 16 vCPUs (AMD EPYC).", "r²SCAN single point with density of states (8 atoms, 175 k-points, 1,400-point k-mesh for the density of states): 11 s on 16 vCPUs (AMD EPYC).", "r²SCAN+SOC single point with density of states (8 atoms, 175 k-points, 1,400-point k-mesh for the density of states): 21 s on 16 vCPUs (AMD EPYC).", "Together these used 20 vCPU-minutes."]}}